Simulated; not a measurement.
{"formula": "PrNb3O9", "space_group": "P2_1/c", "property": "orbital make-up of the electronic states", "method": {"name": "r²SCAN, with Löwdin's projections of the states", "program": "our DFT code", "known_error": "In our tests on 61 crystals, our DFT code and VASP agreed within 0.05 eV on a centre and 1 point on a share nine times in ten, but another choice of orbitals often changes a share by 10 to 60% of itself, and typically moves a centre by 0.1 eV, or by 0.3 for an early metal's d and 0.7 for a metal's p."}, "notes": ["Our DFT code projects the states on free atoms' orbitals, made orthogonal by Löwdin's method, and our own script averages over energy, so counts and shares are approximate.", "A shell's centre is the mean energy of the middle 80% of its filled states, over all its element's atoms, and its marks are the means around their 10% and 90% points. Its count includes its share of the bonds, so a formally empty shell has one too.", "What a shell has below the lowest energy that is counted, as in the 2s bands of N, O and F, is left out, so its count can be short.", "Energies are from the valence-band top, and states are counted down to −12 eV. A shell may have gaps between its marks, so its centre is a mean and needn't be a level. Weight in a distant band can pull a mark far out, and the centre too.", "The shares of the highest filled and the lowest empty state are means over any states that are degenerate with them. Those within 0.3 eV can differ, since a flatter band nearby can outweigh that state.", "The rest of the states lies in shells that aren't named, such as most elements' outer s, or in no orbital, as between the atoms. Most metals' empty p shells aren't projected on, so their neighbours' counts and shares take in part of that weight.", "The d shell of Pr is wide enough to take in part of the neighbours' states, so its weight in the filled states can be too high.", "The remaining notes are on the crystal's structure and ground state.", "Pr is calculated as trivalent, with its 4f electrons held in the core, so their moment and levels are left out. Its PAW file is pslibrary's, regenerated with an added f projector that was set by agreement with VASP.", "Pr's filled 4f level can really lie above the anions' bands, and narrow the gap greatly.", "The gap in r²SCAN is usually too narrow, unless a real 4f level lies inside it."], "structure": {"cell": {"a": 5.404, "b": 7.645, "c": 16.4, "beta": 92.13}, "sites": [["Pr", "4e", 0.032, 0.2499, 0.4675], ["Nb", "4e", 0.0078, 0.0294, 0.2487], ["Nb", "4e", 0.4726, 0.0178, 0.6003], ["Nb", "4e", 0.4797, -0.0015, 0.1007], ["O", "4e", 0.0947, 0.2451, 0.7418], ["O", "4e", 0.1516, 0.5516, 0.6437], ["O", "4e", 0.1559, 0.5588, 0.1438], ["O", "4e", 0.2667, 0.5367, 0.4827], ["O", "4e", 0.2671, 0.5351, 0.983], ["O", "4e", 0.315, 0.5483, 0.8112], ["O", "4e", 0.3193, 0.5529, 0.3101], ["O", "4e", 0.3549, 0.2488, 0.0814], ["O", "4e", 0.4439, 0.2488, 0.9045]], "relaxed_in": "r²SCAN", "starting_structure": "a measured one from the Crystallography Open Database"}, "values": {"filled_shells": {"Pr 5d": {"electrons_per_atom": 1.1, "centre_eV": -2.47, "lower_mark_eV": -4.2, "upper_mark_eV": -0.7}, "Nb 4d": {"electrons_per_atom": 2.5, "centre_eV": -3.26, "lower_mark_eV": -4.6, "upper_mark_eV": -1.3}, "O 2p": {"electrons_per_atom": 4.8, "centre_eV": -1.89, "lower_mark_eV": -4.1, "upper_mark_eV": -0.3}}, "shares_within_0.3_eV_of_the_valence_band_top_percent": {"O 2p": 96, "Nb 4d": 2, "Pr 5d": 1, "the rest": 2}, "shares_within_0.3_eV_of_the_conduction_band_bottom_percent": {"Nb 4d": 87, "O 2p": 10, "Pr 5d": 1, "the rest": 2}, "shares_of_the_highest_filled_state_percent": {"O 2p": 97, "Nb 4d": 1, "the rest": 1}, "shares_of_the_lowest_empty_state_percent": {"Nb 4d": 89, "O 2p": 8, "Pr 5d": 1, "the rest": 1}}, "ground_state": {"method": "r²SCAN", "program": "our DFT code", "energy_above_hull_meV_per_atom": 0, "magnetic_order_without_4f_moments": "none"}, "run_times": {"this_property": ["Our DFT code, r²SCAN single point with density of states (52 atoms, 60 k-points, 320-point k-mesh for the density of states): 2.5 min on 16 vCPUs (AMD EPYC)."]}}